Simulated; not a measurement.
{"formula": "La2CoFeO6", "space_group": "Fm-3m", "property": "refractive index and optical absorption", "method": {"name": "r²SCAN+U by independent particles, moved to HSE06's gap, without excitons, local fields, phonons or spin–orbit coupling", "program": "our DFT code", "known_error": "In our test on pyrite, in which so large a shift was set by d levels, this method put the edge of absorption over 1 eV too high."}, "notes": ["In a magnet one shift for all transitions is crude, and those within an ion's own shell, which colour many such crystals, are missing. Its magnetic order, with its orbitals, has less symmetry than the given structure, and so adds to any difference between polarisations. Domains, or warmth, would average that part out. r²SCAN+U misplaces the f levels of La, so the transitions from or to them are unreliable.", "The onsets share the error of HSE06's gap. In our tests on 44 magnetic insulators of 3d metals, HSE06 missed the measured gap, mostly an edge of absorption, by 0.7 eV on average, and was usually too wide.", "The remaining notes are on the crystal's structure and ground state.", "In our tests on oxides, the gap in r²SCAN with a U missed measured ones by 0.5 eV on average, and was about as often too wide as too narrow.", "r²SCAN+U can choose the wrong magnetic order, or give one to a crystal that really has none."], "caution": "Some of these results are doubtful; see the notes after them.", "structure": {"cell": {"a": 7.695}, "sites": [["La", "8c", 0.25, 0.25, 0.25], ["Co", "4a", 0, 0, 0], ["Fe", "4b", 0.5, 0.5, 0.5], ["O", "24e", 0.2455, 0, 0]], "relaxed_in": "r²SCAN+U (U = 2.3 eV on Co and 2.5 eV on Fe)", "starting_structure": "a calculated one from the Open Quantum Materials Database"}, "values": {"refractive_index_at_long_wavelengths": 2.37, "electronic_permittivity": 5.6, "refractive_index_at_589_nm": 2.47, "abbe_number": 17, "onset_of_direct_absorption_at_1_per_μm_eV": 3.99, "onset_above_band_gap_eV": 0.17, "onset_of_direct_absorption_at_10_per_μm_eV": 4.04, "direct_absorption_at_589_nm_per_μm": 0, "efficiency_of_an_ideal_solar_cell_0.5_μm_thick_by_direct_absorption_percent": 0.0}, "ground_state": {"method": "r²SCAN+U", "program": "our DFT code", "energy_above_hull_meV_per_atom": 31, "magnetic_order": "antiferromagnetic"}, "repeats": [{"of": "an absorption spectrum", "report": ["Optical spectrum by independent particles, in VASP with r²SCAN+U, on the structure that r²SCAN+U relaxed in our DFT code, without excitons, local fields, phonons or spin–orbit coupling. It takes from our DFT code what the highest bands add to ε₁. VASP's own direct gap at our DFT code's k-point is 2.73 eV, against 2.67 in our DFT code. VASP's spectrum is moved to the first run's gaps in HSE06, which weren't repeated here.", "It gives: Kane energy of the transition across the least direct gap, 0.00 eV; photon energy at which absorption reaches 1 per μm, 4.01 eV; height of the onset of absorption above the band gap, 0.19 eV; absorption coefficient at 589 nm, 0.00 per μm; spread of the onset of absorption between polarisations, 0.00 eV; refractive index at 589 nm, 2.45; birefringence at 589 nm, 0.001; electronic permittivity by independent particles, 5.53; Abbe number, 18.0; long-wave birefringence by independent particles, 0.001; limiting solar efficiency of a film 500 nm thick, 0.0%.", "The order of its spins splits polarisations that the printed crystal makes alike, so we don't rely on its spread of the onsets."]}], "notes_on_the_results": {"notes": ["The shift to HSE06's gap, of 1.21 eV, is probably set by d or f levels. It would then be false for the other transitions, and this spectrum far from the real one.", "Every transition is moved up by 1.21 eV, which makes the least direct gap 3.88 eV, as in HSE06. The band gap in HSE06 is 3.82 eV, and without phonons nothing is absorbed between the two.", "The transition across r²SCAN+U's least direct gap is forbidden or nearly so: its Kane energy 2|p|²/m is under 0.01 eV. The first transition at that point whose mean Kane energy is 1 eV or more lies 1.29 eV higher.", "The polarisations' onsets lie close together: their spread, from where one reaches 1 per μm to where all do, is 0.01 eV.", "Up to 11 eV, the mean ε₂, smoothed by 0.1 eV, has 5 peaks, of which the lowest in energy and the most prominent are 7.5 at 4.4 eV, 5.8 at 5.4 eV, 6.2 at 8.2 eV and 6.4 at 9.9 eV.", "The order of its spins splits polarisations that the given structure makes alike, so the spread of the onsets is unsure, and the birefringence may owe something to that order.", "If this gap lies between the filled and the empty d levels of Co, HSE06 may overstate it, since in pyrite it sets such levels over 1 eV farther apart than GW does (Zhang and Jiang, 2021, Front. Chem. 9, 747972). The onsets would then be too high, and the index too low.", "The remaining notes are on the crystal's structure and ground state.", "The crystal lies 31 meV per atom above another structure of this formula, one from the Materials Project in space group P2_1/c."]}, "run_times": {"this_property": ["Our DFT code, HSE06 single point with band energies (20 atoms, 32 k-points, bands at 1 k-point, spin-polarised): 38 s on 16 vCPUs (AMD EPYC).", "Our DFT code, r²SCAN+U single point with independent-particle optics (20 atoms, 256 k-points, 212 bands, k·p interpolation between the k-points, spin-polarised): 85 s on 16 vCPUs (AMD EPYC).", "Our DFT code, r²SCAN+U single point with independent-particle optics (20 atoms, 256 k-points, 1 k-point for the optics, 98 empty bands, spin-polarised): 26 s on 16 vCPUs (AMD EPYC).", "Together these used 40 vCPU-minutes."]}}